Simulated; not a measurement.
{"material": "amorphous Sn₀.₇Zr₀.₃O₂ on Si", "family": "amorphous insulators on silicon, germanium and other cubic channels", "design": {"channel": "Si", "host": "Sn", "guest": "Zr", "share": 0.3, "nitrogen": 0}, "what": "one cell of amorphous Sn₀.₇Zr₀.₃O₂", "formula": "Sn25Zr11O72", "method": "Quenched from the melt with the learned potential PET-MAD, which also gave the vibrations, and relaxed with its cell in r²SCAN (our DFT code). The gap with vibrations is from one snapshot, so its difference from the gap at rest is noisy. A gap is at Γ. It passes over one filled level for every 20 anions, and up to as many empty ones that are spread over fewer than ten atoms. The optical permittivity is from r²SCAN in VASP.", "check_against_measurements": {"summary": "This method failed its check, against internal photoemission from one group on 12 channels and photoemission from seven groups on silicon. Between channels, a change in the insulator's conduction edge over the channel's valence edge was 0.68 eV off (root mean square), where 0.5 was allowed and predicting no change gives 0.70. A change of insulator was 0.69 eV off for electrons, against 0.64, and 0.87 for holes, against 0.92. Without silica, both were about twice as far off as predicting no change. Against internal photoemission, the conduction edges of insulators other than silica lay 0.5 eV too low on silicon, on average, and 0.5 eV too high on germanium. Barriers for holes were 0.7 eV too high on average, and Al₂O₃'s and HfO₂'s on silicon 0.9 to 2.3 eV too high. Nine of the alloy channels weren't compared, SiGe among them. The channel's gap, which the barrier for electrons subtracts, is unchecked, as are the density, the permittivity and the bonds.", "properties": {}}, "caveats": ["By our own rule, a cell is partly crystallised if its cations' strongest Bragg peak is over half a perfect crystal's. Glassy ones have 0.15 to 0.4 of it, and some lie between.", "The hybrid's gaps of these glasses can miss those of real films by about 2 eV either way. Silica's is 9.9 eV against a measured 8.9 (Afanas'ev and Stesmans, 2000)."], "quench_ps": 14.4, "partly_crystallised": false, "density_g_cm3": 5.703, "optical_permittivity_zz": 3.951, "gap_ev": {"r2scan": 2.517, "hse06": 3.542, "dielectric_dependent_pbe0": 4.312, "dielectric_dependent_pbe0_with_vibrations": 4.132}, "cations": {"Sn": {"anions_around": 5.72, "median_bond_angstrom": 2.06}, "Zr": {"anions_around": 6.636, "median_bond_angstrom": 2.16}}, "largest_force_left_ev_angstrom": 0.023, "structure_from_learned_potential": {"lattice_angstrom": [[11.394, 0.0, 0.0], [0.0, 11.394, 0.0], [0.0, 0.0, 11.394]], "sites_fractional": [["O", 0.3129, 0.0754, 0.3908], ["O", 0.9621, 0.7132, 0.7663], ["Sn", 0.0137, 0.3993, 0.1438], ["O", 0.3034, 0.4531, 0.7062], ["O", 0.6739, 0.0813, 0.74], ["O", 0.6461, 0.3537, 0.2672], ["O", 0.6754, 0.446, 0.4667], ["O", 0.967, 0.9645, 0.7011], ["O", 0.9602, 0.7616, 0.314], ["Sn", 0.4005, 0.1228, 0.9577], ["O", 0.7371, 0.9305, 0.0506], ["Zr", 0.9184, 0.5736, 0.6808], ["O", 0.7599, 0.8486, 0.8206], ["O", 0.9846, 0.4875, 0.289], ["O", 0.4195, 0.1291, 0.7684], ["O", 0.7708, 0.5886, 0.299], ["O", 0.0377, 0.5664, 0.07], ["O", 0.9761, 0.9949, 0.075], ["Zr", 0.2665, 0.9564, 0.5111], ["O", 0.4326, 0.9598, 0.5762], ["O", 0.9491, 0.0312, 0.3252], ["O", 0.0821, 0.475, 0.7441], ["Zr", 0.5116, 0.7782, 0.555], ["Sn", 0.1965, 0.6875, 0.4481], ["Zr", 0.088, 0.1177, 0.7207], ["Sn", 0.6251, 0.4956, 0.631], ["O", 0.227, 0.5116, 0.4689], ["O", 0.6451, 0.8943, 0.6026], ["Zr", 0.8755, 0.4786, 0.4165], ["O", 0.2345, 0.725, 0.7329], ["Sn", 0.2932, 0.4782, 0.2932], ["Sn", 0.194, 0.211, 0.2319], ["Zr", 0.6691, 0.3159, 0.0925], ["Sn", 0.6316, 0.7247, 0.8377], ["Sn", 0.0934, 0.827, 0.7286], ["O", 0.709, 0.1132, 0.288], ["O", 0.3162, 0.2772, 0.5646], ["O", 0.4969, 0.8028, 0.7438], ["O", 0.6138, 0.7042, 0.4304], ["Sn", 0.7843, 0.7428, 0.3936], ["O", 0.796, 0.4134, 0.647], ["O", 0.5592, 0.2003, 0.4927], ["Sn", 0.1642, 0.9655, 0.0183], ["Sn", 0.3919, 0.2966, 0.7284], ["O", 0.5535, 0.1761, 0.0428], ["O", 0.5654, 0.6463, 0.1877], ["O", 0.3157, 0.9737, 0.9363], ["Sn", 0.6003, 0.5343, 0.3226], ["Sn", 0.8201, 0.3348, 0.7957], ["O", 0.8649, 0.2978, 0.3894], ["Sn", 0.9763, 0.1674, 0.4486], ["O", 0.0604, 0.3457, 0.9768], ["O", 0.5399, 0.997, 0.9057], ["Sn", 0.5205, 0.9873, 0.7269], ["O", 0.4443, 0.4983, 0.3811], ["O", 0.8481, 0.8754, 0.4946], ["O", 0.8174, 0.1221, 0.5303], ["O", 0.4847, 0.6079, 0.6145], ["Zr", 0.7948, 0.981, 0.6468], ["Sn", 0.4026, 0.2165, 0.4304], ["O", 0.3496, 0.2955, 0.2883], ["O", 0.8386, 0.4195, 0.0837], ["O", 0.7201, 0.6582, 0.9875], ["O", 0.7362, 0.8518, 0.2573], ["O", 0.8465, 0.6294, 0.518], ["O", 0.3509, 0.2965, 0.9113], ["Sn", 0.6594, 0.7775, 0.1144], ["Sn", 0.7013, 0.2396, 0.407], ["O", 0.9118, 0.7486, 0.0622], ["O", 0.8, 0.1626, 0.0764], ["O", 0.2981, 0.5427, 0.9173], ["O", 0.1817, 0.6328, 0.2829], ["O", 0.1177, 0.2477, 0.3822], ["Sn", 0.0103, 0.893, 0.4272], ["O", 0.8693, 0.4971, 0.8488], ["Sn", 0.9666, 0.1646, 0.9879], ["Sn", 0.6864, 0.0889, 0.9305], ["O", 0.5744, 0.4446, 0.0461], ["Sn", 0.892, 0.8821, 0.9401], ["O", 0.2015, 0.9734, 0.6862], ["Sn", 0.1921, 0.404, 0.8773], ["O", 0.0357, 0.2437, 0.5989], ["O", 0.3401, 0.7757, 0.4978], ["O", 0.512, 0.5911, 0.8499], ["O", 0.0043, 0.4805, 0.541], ["Zr", 0.4662, 0.5811, 0.0316], ["O", 0.0667, 0.864, 0.9012], ["O", 0.7062, 0.2715, 0.9038], ["Zr", 0.3599, 0.6142, 0.7582], ["O", 0.8532, 0.0473, 0.8862], ["O", 0.5518, 0.3602, 0.706], ["O", 0.0837, 0.0342, 0.5125], ["O", 0.0741, 0.7644, 0.5535], ["O", 0.1771, 0.8617, 0.3798], ["O", 0.1948, 0.2671, 0.7499], ["O", 0.7147, 0.6243, 0.7126], ["Sn", 0.8722, 0.5773, 0.0026], ["O", 0.1756, 0.8304, 0.1256], ["O", 0.9493, 0.2261, 0.8131], ["Sn", 0.0634, 0.7123, 0.1732], ["O", 0.0172, 0.2183, 0.1575], ["O", 0.184, 0.3847, 0.1862], ["O", 0.254, 0.1072, 0.1088], ["Zr", 0.1503, 0.3895, 0.5985], ["O", 0.5303, 0.7629, 0.9955], ["O", 0.3562, 0.5441, 0.1492], ["Zr", 0.819, 0.0195, 0.2013], ["O", 0.1067, 0.0982, 0.9034]]}, "structure_after_r2scan": {"lattice_angstrom": [[11.604, -0.301, 0.126], [-0.301, 11.183, -0.157], [0.126, -0.157, 11.506]], "sites_fractional": [["O", 0.3095, 0.0563, 0.4165], ["O", 0.9594, 0.6897, 0.8115], ["Sn", 0.0146, 0.4287, 0.1209], ["O", 0.3138, 0.4462, 0.7042], ["O", 0.669, 0.0565, 0.7505], ["O", 0.6603, 0.3732, 0.2261], ["O", 0.6738, 0.4455, 0.4448], ["O", 0.9698, 0.9286, 0.7405], ["O", 0.9626, 0.7736, 0.3283], ["Sn", 0.4109, 0.1314, 0.9445], ["O", 0.7176, 0.9458, 0.0586], ["Zr", 0.9315, 0.5676, 0.6684], ["O", 0.7612, 0.8389, 0.8199], ["O", 0.9839, 0.5288, 0.2677], ["O", 0.4196, 0.117, 0.76], ["O", 0.7788, 0.5963, 0.2967], ["O", 0.0406, 0.5972, 0.0526], ["O", 0.9609, 0.0071, 0.0754], ["Zr", 0.2839, 0.943, 0.5412], ["O", 0.4523, 0.9435, 0.5804], ["O", 0.9429, 0.055, 0.3369], ["O", 0.1024, 0.4809, 0.7279], ["Zr", 0.5179, 0.7637, 0.5489], ["Sn", 0.1801, 0.6706, 0.4802], ["Zr", 0.0765, 0.117, 0.7292], ["Sn", 0.6351, 0.4818, 0.6176], ["O", 0.2412, 0.5042, 0.4699], ["O", 0.6582, 0.8671, 0.6037], ["Zr", 0.88, 0.4872, 0.4066], ["O", 0.2532, 0.7352, 0.7577], ["Sn", 0.2991, 0.4934, 0.2918], ["Sn", 0.1473, 0.2377, 0.2479], ["Zr", 0.6841, 0.3424, 0.0418], ["Sn", 0.6405, 0.7024, 0.8299], ["Sn", 0.1054, 0.811, 0.757], ["O", 0.7078, 0.1133, 0.2926], ["O", 0.3147, 0.2722, 0.5584], ["O", 0.5006, 0.7833, 0.7436], ["O", 0.6177, 0.7068, 0.4156], ["Sn", 0.7898, 0.7522, 0.3943], ["O", 0.8028, 0.4091, 0.6163], ["O", 0.5452, 0.2108, 0.4508], ["Sn", 0.1484, 0.9786, 0.0459], ["Sn", 0.3945, 0.2876, 0.716], ["O", 0.5619, 0.1887, 0.0242], ["O", 0.5859, 0.6428, 0.1687], ["O", 0.3062, 0.9965, 0.9782], ["Sn", 0.6084, 0.543, 0.3056], ["Sn", 0.8349, 0.2936, 0.7392], ["O", 0.8492, 0.2984, 0.3974], ["Sn", 0.9506, 0.1831, 0.4784], ["O", 0.0836, 0.3529, 0.9751], ["O", 0.5247, 0.9916, 0.9114], ["Sn", 0.518, 0.9691, 0.7377], ["O", 0.4549, 0.4908, 0.361], ["O", 0.8582, 0.8839, 0.5045], ["O", 0.8332, 0.1353, 0.614], ["O", 0.4992, 0.5935, 0.6063], ["Zr", 0.7962, 0.9559, 0.6722], ["Sn", 0.3856, 0.2146, 0.4139], ["O", 0.3163, 0.2993, 0.291], ["O", 0.8527, 0.4375, 0.0524], ["O", 0.7239, 0.6159, 0.9584], ["O", 0.7551, 0.8518, 0.2508], ["O", 0.8479, 0.6295, 0.5122], ["O", 0.3555, 0.2964, 0.8955], ["Sn", 0.6958, 0.7648, 0.0944], ["Sn", 0.6791, 0.27, 0.3617], ["O", 0.8722, 0.7608, 0.0451], ["O", 0.7916, 0.1743, 0.0695], ["O", 0.3043, 0.5485, 0.9131], ["O", 0.1911, 0.6464, 0.3069], ["O", 0.0963, 0.2675, 0.4103], ["Sn", 0.0108, 0.9224, 0.4239], ["O", 0.8849, 0.4668, 0.8132], ["Sn", 0.959, 0.1744, 0.9898], ["Sn", 0.6827, 0.08, 0.9378], ["O", 0.5506, 0.4328, 0.0315], ["Sn", 0.9058, 0.887, 0.9222], ["O", 0.1945, 0.9693, 0.6931], ["Sn", 0.202, 0.4066, 0.8605], ["O", 0.0139, 0.2694, 0.6223], ["O", 0.3354, 0.7573, 0.5181], ["O", 0.5123, 0.5734, 0.8413], ["O", 0.0156, 0.489, 0.5191], ["Zr", 0.4683, 0.5802, 0.0247], ["O", 0.0781, 0.8537, 0.9275], ["O", 0.7237, 0.2655, 0.8732], ["Zr", 0.3717, 0.6171, 0.7556], ["O", 0.8457, 0.0455, 0.8822], ["O", 0.5564, 0.3403, 0.6827], ["O", 0.0534, 0.0542, 0.5423], ["O", 0.0664, 0.7061, 0.6099], ["O", 0.1587, 0.8502, 0.4451], ["O", 0.1963, 0.256, 0.7409], ["O", 0.7244, 0.6115, 0.7032], ["Sn", 0.8917, 0.5883, 0.9494], ["O", 0.1375, 0.8522, 0.1654], ["O", 0.9612, 0.2272, 0.8232], ["Sn", 0.0641, 0.6989, 0.2027], ["O", 0.9917, 0.2496, 0.1582], ["O", 0.1675, 0.4091, 0.1993], ["O", 0.2006, 0.1034, 0.1629], ["Zr", 0.1582, 0.383, 0.5877], ["O", 0.5583, 0.7534, 0.9852], ["O", 0.3547, 0.5668, 0.1487], ["Zr", 0.8133, 0.0261, 0.1979], ["O", 0.0969, 0.0951, 0.9118]]}, "run_times": ["r²SCAN and HSE06 on the channel's crystal in our DFT code (8 atoms): 26 s on 16 vCPUs (Intel Xeon).", "melt, quench and vibrations of the glass with PET-MAD, 6 runs (108 atoms): 1,077 to 2,449 s each on 4 vCPUs (AMD EPYC, Intel Xeon).", "r²SCAN relaxation of the glass in our DFT code, 6 runs (108 atoms): 269 to 759 s each on 16 vCPUs (AMD EPYC, Intel Xeon).", "levels of the glass in our DFT code, once with HSE06 and twice with dielectric-dependent PBE0, 6 runs (108 atoms): 345 to 586 s each on 16 vCPUs (AMD EPYC, Intel Xeon).", "melt and quench of the insulator on the channel with PET-MAD, 10 runs (224 atoms): 591 to 1,166 s each on 16 vCPUs (AMD EPYC, Intel Xeon).", "r²SCAN relaxation of the stack in our DFT code, 10 runs (224 atoms): 145 to 538 s each on 16 vCPUs (AMD EPYC, Intel Xeon)."]}